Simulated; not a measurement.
{"series": "Scattering at the faces of Ru (hcp), with about 16 O atoms on each nm², laid at random and annealed", "what_changes": "the face", "about": "These values are gathered from the members' own records, and the series may have further members that aren't given here. A pair of members is compared in the methods that have both. The methods disagree on it if two put it in opposite orders, each by more than any stated margin, and it's otherwise too close to tell if one is within that margin. Signs are counted likewise. A percentage is null where the mean size is within the margin. Agreement between methods doesn't show that they're right.", "quantities": [{"quantity": "drift_lost", "methods_and_checks": ["Plane-wave PAW DFT in the DFT code gave the probabilities with which the face reflects each Bloch state at the Fermi level of a half-infinite crystal into each other one. Boltzmann's equation then gave what that costs a current along the face, with the crystal's own band velocities and one mean free path for all states. Nothing is fitted. Structures were relaxed in r²SCAN (with rVV10 under a sheet), in cells about 1 nm wide, but for steps and ordered layers. A learned potential first relaxed any defects and roughness, and annealed or melted any cover that was laid at random, which may have ordered. All methods share those structures. Faces and their endings were chosen by their geometry, and not by their energies. drift_lost is 0 for a face that keeps every electron's velocity along it, and 1 for a diffuse one, and it passes 1 where electrons are turned back. One minus it is the specularity that gives a thick film the same resistivity under Fuchs' boundary condition on this crystal's own Fermi surface. That isn't the one that the free-electron formula would fit, nor the share that keeps its wavevector. The added resistivity times the thickness is for one such face on a film that is much thicker than the mean free path, and doesn't depend on that path. Both are means over the current's directions in the face, unless one is named. A point defect's cross-section is the rise in drift_lost over the flat bare face's, times the area for each defect. The atoms are frozen. Left out are roughness on scales beyond the cell, any conduction by surface states or by a covering layer itself, collisions while an electron lingers at the face, and a thin film's own quantised bands. This method missed its lab check. The main method differed from 14 measured rises in resistivity of thin single-crystal films, of 6 elemental metals, by a factor of 1.8 on average (all too low), with a guessed roughness or cover and the other face diffuse. In the one magnet it was over fourfold too low. It differed from 12 measured effects of covering or roughening a face by a factor of 2.0 on average, and on differences between one metal's covers did hardly better than predicting none. Nearly all of those measurements are from one laboratory. No compound has a firm check. Earlier calculations of scattering at faces missed too. For adsorbates in eight small cells, a cutoff of 570 eV, a thicker slab and a denser self-consistent mesh each moved drift_lost by at most 1.5%, four times the summed k-points by at most 3% (but one bare face's by 7%), and a deeper and finer relaxation by at most 6%. Cells 1.5 times as wide moved it by at most 3% for four rough faces and by +13% for an oxidised one, and raised four lone adsorbates' cross-sections by 0 to 23%. A smearing of 0.2 eV can itself change a face's reflections. Quantum wave packets, in tight-binding models fitted to DFT, were run on wide unrelaxed films 4 to 10 nm thick, with a lifetime of 15 fs. Their rise over the bulk's resistivity was the following multiple of this model's for the same finite film: 1.07 to 1.4 for rough Cu(111) and Cu(100), 1.4 to 1.6 for rough Rh(111), 1.6 to 2.4 for rough Mo(100), 0.8 to 0.9 for flat Cu(111), 1.2 to 1.3 for flat Rh(111), and 1.6 to 1.9 for flat Mo(100). On flat Cu(100) they gave a rise of 2 to 4%, where this model gives under 0.5%."], "members": [{"member": "Ru(0001)", "r²SCAN": 0.519, "PBEsol": 0.523, "LAK": 0.512}, {"member": "Ru(10-10), ending in Ru that lies 0.78 Å above the next layer", "note": "Its two samples' drift_lost differs by 0.08.", "r²SCAN": 0.775, "PBEsol": 0.774, "LAK": 0.777}, {"member": "Ru(10-11), ending in Ru that lies 0.34 Å above the next layer", "note": "Its two samples' drift_lost differs by 0.07.", "r²SCAN": 0.865, "PBEsol": 0.869, "LAK": 0.868}, {"member": "Ru(11-20)", "note": "Its two samples' drift_lost differs by 0.05.", "r²SCAN": 0.787, "PBEsol": 0.782, "LAK": 0.787}], "agreement": {"margin": 0.02, "all methods": {"on_each_member's_sign": {"agree": 4, "disagree": 0}, "on_each_pair's_order": {"agree": 5, "disagree": 0, "too_close_to_tell": 1}}, "PBEsol against r²SCAN": {"on_each_member's_sign": {"agree": 4, "disagree": 0}, "on_each_pair's_order": {"agree": 5, "disagree": 0, "too_close_to_tell": 1}, "mean_difference": 0.0005, "mean_absolute_difference_as_percent_of_the_mean_size": 0.5, "mean_absolute_difference_in_changes_between_members_as_percent_of_their_mean_size": 3.0}, "LAK against r²SCAN": {"on_each_member's_sign": {"agree": 4, "disagree": 0}, "on_each_pair's_order": {"agree": 5, "disagree": 0, "too_close_to_tell": 1}, "mean_difference": -0.0005, "mean_absolute_difference_as_percent_of_the_mean_size": 0.4, "mean_absolute_difference_in_changes_between_members_as_percent_of_their_mean_size": 3.0}}}, {"quantity": "one face's added resistivity times the film's thickness, in µΩ cm nm", "methods_and_checks": ["Plane-wave PAW DFT in the DFT code gave the probabilities with which the face reflects each Bloch state at the Fermi level of a half-infinite crystal into each other one. Boltzmann's equation then gave what that costs a current along the face, with the crystal's own band velocities and one mean free path for all states. Nothing is fitted. Structures were relaxed in r²SCAN (with rVV10 under a sheet), in cells about 1 nm wide, but for steps and ordered layers. A learned potential first relaxed any defects and roughness, and annealed or melted any cover that was laid at random, which may have ordered. All methods share those structures. Faces and their endings were chosen by their geometry, and not by their energies. drift_lost is 0 for a face that keeps every electron's velocity along it, and 1 for a diffuse one, and it passes 1 where electrons are turned back. One minus it is the specularity that gives a thick film the same resistivity under Fuchs' boundary condition on this crystal's own Fermi surface. That isn't the one that the free-electron formula would fit, nor the share that keeps its wavevector. The added resistivity times the thickness is for one such face on a film that is much thicker than the mean free path, and doesn't depend on that path. Both are means over the current's directions in the face, unless one is named. A point defect's cross-section is the rise in drift_lost over the flat bare face's, times the area for each defect. The atoms are frozen. Left out are roughness on scales beyond the cell, any conduction by surface states or by a covering layer itself, collisions while an electron lingers at the face, and a thin film's own quantised bands. This method missed its lab check. The main method differed from 14 measured rises in resistivity of thin single-crystal films, of 6 elemental metals, by a factor of 1.8 on average (all too low), with a guessed roughness or cover and the other face diffuse. In the one magnet it was over fourfold too low. It differed from 12 measured effects of covering or roughening a face by a factor of 2.0 on average, and on differences between one metal's covers did hardly better than predicting none. Nearly all of those measurements are from one laboratory. No compound has a firm check. Earlier calculations of scattering at faces missed too. For adsorbates in eight small cells, a cutoff of 570 eV, a thicker slab and a denser self-consistent mesh each moved drift_lost by at most 1.5%, four times the summed k-points by at most 3% (but one bare face's by 7%), and a deeper and finer relaxation by at most 6%. Cells 1.5 times as wide moved it by at most 3% for four rough faces and by +13% for an oxidised one, and raised four lone adsorbates' cross-sections by 0 to 23%. A smearing of 0.2 eV can itself change a face's reflections. Quantum wave packets, in tight-binding models fitted to DFT, were run on wide unrelaxed films 4 to 10 nm thick, with a lifetime of 15 fs. Their rise over the bulk's resistivity was the following multiple of this model's for the same finite film: 1.07 to 1.4 for rough Cu(111) and Cu(100), 1.4 to 1.6 for rough Rh(111), 1.6 to 2.4 for rough Mo(100), 0.8 to 0.9 for flat Cu(111), 1.2 to 1.3 for flat Rh(111), and 1.6 to 1.9 for flat Mo(100). On flat Cu(100) they gave a rise of 2 to 4%, where this model gives under 0.5%."], "members": [{"member": "Ru(0001)", "r²SCAN": 3.71, "PBEsol": 3.76, "LAK": 3.67}, {"member": "Ru(10-10), ending in Ru that lies 0.78 Å above the next layer", "note": "Its two samples' drift_lost differs by 0.08.", "r²SCAN": 5.24, "PBEsol": 5.25, "LAK": 5.26}, {"member": "Ru(10-11), ending in Ru that lies 0.34 Å above the next layer", "note": "Its two samples' drift_lost differs by 0.07.", "r²SCAN": 7.8, "PBEsol": 7.87, "LAK": 7.8}, {"member": "Ru(11-20)", "note": "Its two samples' drift_lost differs by 0.05.", "r²SCAN": 6.06, "PBEsol": 6.05, "LAK": 6.04}], "agreement": {"margin": 0.3, "all methods": {"on_each_member's_sign": {"agree": 4, "disagree": 0}, "on_each_pair's_order": {"agree": 6, "disagree": 0}}, "PBEsol against r²SCAN": {"on_each_member's_sign": {"agree": 4, "disagree": 0}, "on_each_pair's_order": {"agree": 6, "disagree": 0}, "mean_difference": 0.03, "mean_absolute_difference_as_percent_of_the_mean_size": 0.6, "mean_absolute_difference_in_changes_between_members_as_percent_of_their_mean_size": 2.1}, "LAK against r²SCAN": {"on_each_member's_sign": {"agree": 4, "disagree": 0}, "on_each_pair's_order": {"agree": 6, "disagree": 0}, "mean_difference": -0.01, "mean_absolute_difference_as_percent_of_the_mean_size": 0.4, "mean_absolute_difference_in_changes_between_members_as_percent_of_their_mean_size": 1.5}}}]}